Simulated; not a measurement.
{"formula": "Y4AuGa3", "space_group": "Pmm2", "property": "Mössbauer parameters", "of": {"nucleus": "197Au"}, "method": {"name": "r²SCAN", "program": "dft", "known_error": "Those of linear gold(I) were 11 to 38% too small, and those of square-planar gold(III) up to 1.9 mm/s off, most of all where the measured one is near zero."}, "notes": ["Spin–orbit coupling is left out, which can move the gradients at and beside Au. In our tests it moved some heavy elements' by next to nothing, and Bi's in Bi₂Se₃ by over half.", "Where the asymmetry is near 1, the signs and Vzz's axis say little.", "The line was fitted to shifts from −1.47 to +2.45 mm/s, so one outside that range may be further off."], "values": {"sites": {"Au": {"isomer_shift_mm_per_s": null, "quadrupole_splitting_mm_per_s": -2.3, "Vzz_1e21_V_per_m2": -19.6, "asymmetry": 0.83, "Vzz_axis": "along c (towards a neighbouring Y)"}}}, "structure": {"cell": {"a": 4.19, "b": 4.165, "c": 11.004}, "sites": [["Y", "1a", 0, 0, 0], ["Y", "1b", 0, 0.5, 0.2799], ["Y", "1c", 0.5, 0, 0.5016], ["Y", "1d", 0.5, 0.5, 0.7796], ["Au", "1a", 0, 0, 0.7237], ["Ga", "1b", 0, 0.5, 0.5558], ["Ga", "1c", 0.5, 0, 0.213], ["Ga", "1d", 0.5, 0.5, 0.0686]], "relaxed_in": "r²SCAN", "starting_structure": "a calculated one from the Alexandria database"}, "ground_state": {"method": "r²SCAN", "program": "dft", "energy_above_hull_meV_per_atom": 33, "magnetic_order": "none"}, "notes_on_the_results": {"notes": ["The parameters are for atoms at rest. Velocities are for the γ ray of 77.3 keV. The splitting has the sign of eQVzz, for the ground level's tabulated quadrupole moment Q of +547 mb (Stone, IAEA, INDC(NDS)-0833, 2021).", "At Au the isomer shift comes out as +6.36 mm/s.", "By Löwdin's projections in the DFT code, Au's d orbitals hold 9.52 electrons, and dxy + dx²−y² − (dxz + dyz)/2 − dz² is +0.02, with z along the axis of Vzz. These counts move charge from anions to cations, so they compare only between sites with like neighbours, and to about 0.03 electron. A positive imbalance makes Vzz more positive, but uneven p orbitals, which aren't counted, often outweigh it.", "The isomer shift is against a source in Pt, from the density at the nucleus by a straight line that is fitted to the measured shifts of 12 sites. It misses those by nearly a fifth of their range, so the shift isn't given as a value."]}, "run_times": {"this_property": ["r²SCAN single point with electric field gradients (8 atoms, 1,960 k-points): 6.3 min on 4 vCPUs (Intel Xeon).", "r²SCAN single point with electric field gradients on a coarser k-mesh as a check (8 atoms, 968 k-points): 1.7 min on 4 vCPUs (Intel Xeon).", "r²SCAN single point (8 atoms, 432 k-points): 42 s on 4 vCPUs (AMD EPYC).", "Together these used 35 vCPU-minutes."]}}